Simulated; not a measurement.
{"material": "amorphous SiO₂/largely crystalline HfO₂ with an oxide layer of 50% Ba and 50% La, at 3.6×10¹⁴ cations/cm²", "family": "thinner and thicker dipole layers between amorphous silica and largely crystalline hafnia", "design": {"dopant": "La", "codopant": "Ba", "share": 50, "cations": 4}, "added_cations_1e14_per_cm2": {"Ba": 1.81, "La": 1.81}, "method": "Learned potentials made this structure. NEP89 quenched the two films, and PET-MAD relaxed them, and then, with every mass set to 25 u, melted the middle of the stack at 5000 K, held it at 3200 K for 4.5 ps, cooled it to 1400 K in 9 ps and then to 100 K, and relaxed it. r²SCAN at 500 eV (PAW, Γ point, dipole correction) then relaxed it for up to 12 steps, towards 0.12 eV/Å. Atoms tagged 0 stayed where the potentials put them, and those tagged 2 moved as one body. The undoped stacks' and crystalline oxides' values were calculated beforehand in the DFT code, with the same PAW files. A threshold shift is the vacuum step of a blank, which is the same stack with a layer of HfO₂, less this stack's. The blank's layer has as many cations as this one. What HSE06 adds to the blank is taken from a blank with eight. No cell was tested for whether bonds still join the silica to the hafnia.", "check_against_measurements": "At this dose the method failed its check. With La, Al and Y, mean shifts from the blank were 0.165 V off, where predicting no shift gives 0.166, though the three came out in the measured order. From the stack with no layer, which wasn't the check's zero, they were 0.05 V off. The measured values were interpolated or scaled from other doses, and the other elements and quantities are unchecked at this one. No measured shift was compared for Ba. Measured with La alone, in other stacks: −55 mV for each 10¹⁴/cm² (Suarez-Segovia et al., IEEE Electron Device Letters), and −0.35 V from a cap of unknown dose (Sato et al., VLSI Symposium 2008).", "limits": "There is no silicon channel, gate metal or fixed charge, and the layer was put at the interface by hand. The potentials have no explicit long-range electrostatics. PET-MAD's energies favour large dipoles more than r²SCAN's do, so it probably exaggerates differences between layers. The slab's free faces can set its gap. The melt's height is fixed by an assumed volume for each oxide, which the added thickness mostly repeats.", "note": "This is one small glass. Its step scatters from glass to glass by 0.6 to 1.2 V, depending on the layer, so only the mean of many is a prediction. A state's shares are as the DFT code divides it among the atoms, and another division would give other shares.", "zero_of_the_shifts": "The blank only adds HfO₂ to HfO₂, which should shift nothing, yet its vacuum step lies 0.21 ± 0.05 V from that of the stack with no layer, for an unknown cause. So the zero of these shifts is unsure by about that much, and those from the blank were mostly more negative than the measured ones.", "threshold_shift_of_all_cells_V": {"mean": -0.642, "standard_error": 0.069, "cells": 128, "mean_from_the_stack_with_no_layer": -0.429}, "r2SCAN": {"vacuum_step_hafnia_less_silica_eV": -0.82, "slab_gap_eV": 3.66, "highest_filled_state_shares": {"O": 0.91, "Si": 0.04, "Hf": 0.01, "La": 0.0, "Ba": 0.05}, "lowest_empty_state_shares": {"O": 0.49, "Si": 0.01, "Hf": 0.43, "La": 0.05, "Ba": 0.03}, "threshold_shift_V": -0.103, "largest_force_left_eV_per_angstrom": 0.054, "dopants": {"Ba": {"effective_coordination_number": 6.72, "oxygen_bond_angstrom": 2.745, "share_of_its_oxygens_on_Si": 0.57, "share_of_its_oxygens_on_Hf": 0.57}, "La": {"effective_coordination_number": 5.63, "oxygen_bond_angstrom": 2.42, "share_of_its_oxygens_on_Si": 0.45, "share_of_its_oxygens_on_Hf": 0.64}}, "Si_O_Si_bridges": 44, "oxygens_on_one_Si": 8, "O_O_bonds": 0}, "structure_from_the_learned_potentials": {"cell_angstrom": [10.5, 10.5, 28.0], "elements": "O O Si Si Si O O O Si O O Si O O Si O Si O Si Si O O O O O Si O Si O O O O Si O Si Si O O Si O O O O Si O O O O O O Si O O Si O O O O O O Si O Si O Si Si O O O Si Si O O O O O O O Hf O O Hf O Hf O Hf Hf O Hf O Hf Hf O O Hf O O O Hf O O O O O O Hf O O Hf O O Hf O O Hf O Hf O Hf O Hf Hf Hf O Hf O Hf O O O Hf O O O O O O O O O Hf O O Hf La O O La Ba Ba O O O", "tags": "111000111001100110111010000111100000001000100111101011110011111010111000221111211121221112211211222122211221112111112111122122111212121122111112111111111", "positions_angstrom": [[5.211, 9.493, 10.855], [1.73, 1.487, 11.001], [0.735, 6.42, 10.82], [5.177, 0.056, 6.798], [10.236, 8.836, 7.184], [8.065, 0.122, 8.497], [5.256, 3.446, 10.465], [2.029, 9.707, 10.017], [9.692, 0.38, 12.196], [1.141, 4.42, 7.577], [4.697, 5.555, 5.617], [1.607, 4.692, 12.935], [0.458, 9.783, 12.292], [2.021, 5.082, 5.213], [1.091, 3.98, 6.011], [1.6, 7.561, 11.569], [4.711, 9.096, 12.351], [6.965, 6.523, 6.761], [9.012, 9.962, 9.59], [4.833, 4.652, 9.47], [1.092, 6.403, 9.258], [5.476, 10.496, 8.361], [7.987, 6.744, 9.146], [4.266, 1.364, 6.399], [8.49, 2.088, 6.768], [3.159, 6.142, 5.743], [2.283, 10.496, 5.427], [5.325, 0.315, 9.916], [0.38, 4.977, 13.937], [2.187, 3.156, 12.915], [5.167, 5.986, 10.354], [9.384, 10.019, 6.388], [2.674, 8.983, 5.941], [4.204, 9.258, 6.518], [2.622, 1.268, 6.411], [8.585, 3.684, 6.424], [8.774, 4.814, 7.605], [2.877, 6.382, 7.33], [2.4, 0.76, 9.644], [6.706, 0.15, 6.192], [2.934, 7.616, 5.059], [1.292, 8.655, 6.772], [6.137, 2.234, 12.858], [8.154, 0.487, 6.919], [1.854, 2.555, 5.832], [8.28, 8.884, 10.542], [3.206, 4.655, 9.24], [5.544, 9.728, 13.57], [10.362, 1.778, 12.772], [9.471, 7.399, 6.991], [6.511, 2.649, 11.264], [7.084, 4.106, 5.834], [7.239, 6.823, 11.748], [1.488, 1.718, 12.616], [6.518, 1.211, 10.475], [4.857, 7.484, 12.521], [10.009, 3.853, 5.578], [5.543, 4.683, 7.981], [3.112, 9.455, 12.42], [9.698, 6.71, 11.141], [8.282, 7.275, 10.622], [5.785, 5.126, 12.988], [1.785, 9.163, 11.539], [2.164, 1.002, 7.971], [5.706, 6.259, 11.854], [2.068, 5.464, 8.394], [2.849, 5.506, 13.515], [3.924, 1.12, 9.956], [7.84, 3.473, 11.215], [8.352, 6.4, 7.623], [6.032, 5.204, 6.507], [10.206, 9.215, 8.764], [9.389, 3.41, 21.296], [1.883, 10.27, 20.678], [1.781, 1.784, 19.217], [4.47, 5.011, 15.702], [2.903, 8.82, 15.439], [2.456, 3.707, 17.178], [3.326, 8.671, 21.126], [4.952, 7.076, 17.463], [10.137, 0.251, 16.964], [8.751, 5.291, 17.507], [9.968, 8.754, 22.941], [5.969, 3.89, 20.102], [1.914, 1.675, 22.602], [3.095, 1.634, 20.94], [6.941, 0.445, 14.424], [4.98, 5.753, 20.026], [5.207, 1.876, 17.449], [4.143, 3.452, 21.092], [8.701, 1.491, 21.092], [0.581, 0.134, 18.998], [0.016, 8.677, 18.539], [6.825, 4.826, 21.837], [5.968, 0.096, 20.017], [5.271, 1.484, 15.512], [9.78, 7.104, 21.055], [7.227, 7.817, 22.867], [5.951, 6.69, 21.916], [0.125, 8.774, 15.31], [9.894, 10.245, 20.801], [1.519, 3.626, 20.803], [1.995, 8.722, 22.756], [6.795, 2.094, 20.561], [1.976, 0.904, 13.96], [0.64, 6.997, 22.516], [1.737, 6.886, 20.817], [7.727, 9.509, 15.736], [9.227, 8.664, 16.826], [2.441, 5.218, 19.132], [1.906, 5.101, 22.825], [1.492, 10.212, 15.52], [7.781, 4.95, 15.912], [9.522, 0.594, 10.602], [8.8, 1.779, 17.168], [6.987, 1.37, 17.981], [8.734, 5.314, 21.057], [7.725, 4.62, 19.236], [1.12, 3.611, 18.656], [5.279, 3.762, 18.111], [1.044, 6.916, 18.799], [3.038, 5.247, 21.117], [0.526, 3.459, 22.497], [2.382, 6.83, 17.2], [8.396, 8.613, 21.462], [9.91, 1.494, 22.784], [3.551, 8.681, 17.42], [10.316, 5.303, 19.222], [4.475, 1.39, 19.234], [7.394, 10.407, 21.46], [3.878, 5.184, 17.536], [9.93, 5.284, 22.837], [9.567, 1.544, 19.192], [5.411, 8.462, 20.679], [2.797, 8.299, 19.215], [2.187, 10.311, 17.413], [3.956, 6.837, 22.178], [4.322, 0.094, 21.364], [8.142, 1.85, 15.333], [7.575, 9.3, 19.272], [6.354, 7.77, 18.848], [5.201, 9.545, 18.222], [7.438, 6.95, 20.45], [0.702, 10.344, 22.39], [1.465, 6.746, 15.064], [8.398, 0.077, 13.062], [7.816, 7.232, 17.517], [4.458, 3.491, 14.012], [8.538, 3.902, 13.529], [6.204, 6.901, 15.084], [1.136, 4.982, 11.415], [9.909, 3.468, 17.344], [10.228, 6.659, 16.914]]}, "structure_after_r2SCAN": {"cell_angstrom": [10.5, 10.5, 28.0], "elements": "O O Si Si Si O O O Si O O Si O O Si O Si O Si Si O O O O O Si O Si O O O O Si O Si Si O O Si O O O O Si O O O O O O Si O O Si O O O O O O Si O Si O Si Si O O O Si Si O O O O O O O Hf O O Hf O Hf O Hf Hf O Hf O Hf Hf O O Hf O O O Hf O O O O O O Hf O O Hf O O Hf O O Hf O Hf O Hf O Hf Hf Hf O Hf O Hf O O O Hf O O O O O O O O O Hf O O Hf La O O La Ba Ba O O O", "tags": "111000111001100110111010000111100000001000100111101011110011111010111000221111211121221112211211222122211221112111112111122122111212121122111112111111111", "positions_angstrom": [[5.284, 9.675, 10.855], [1.774, 1.773, 10.837], [0.749, 6.597, 10.732], [5.177, 0.056, 6.798], [10.236, 8.836, 7.184], [8.065, 0.122, 8.497], [5.259, 3.594, 10.499], [2.083, 9.877, 10.006], [9.794, 0.62, 12.089], [1.141, 4.42, 7.577], [4.697, 5.555, 5.617], [1.67, 5.018, 12.86], [0.535, 10.009, 12.245], [2.021, 5.082, 5.213], [1.091, 3.98, 6.011], [1.585, 7.748, 11.502], [4.781, 9.295, 12.345], [6.965, 6.523, 6.761], [9.074, 10.055, 9.573], [4.831, 4.752, 9.461], [1.102, 6.497, 9.176], [5.476, 10.496, 8.361], [7.989, 6.844, 9.119], [4.266, 1.364, 6.399], [8.49, 2.088, 6.768], [3.159, 6.142, 5.743], [2.283, 10.496, 5.427], [5.377, 0.456, 9.877], [0.472, 5.39, 13.858], [2.222, 3.484, 12.805], [5.16, 6.145, 10.264], [9.384, 10.019, 6.388], [2.674, 8.983, 5.941], [4.204, 9.258, 6.518], [2.622, 1.268, 6.411], [8.585, 3.684, 6.424], [8.774, 4.814, 7.605], [2.877, 6.382, 7.33], [2.458, 0.908, 9.602], [6.706, 0.15, 6.192], [2.934, 7.616, 5.059], [1.292, 8.655, 6.772], [6.288, 2.407, 12.746], [8.154, 0.487, 6.919], [1.854, 2.555, 5.832], [8.33, 9.031, 10.563], [3.202, 4.698, 9.267], [5.643, 9.96, 13.525], [10.451, 2.038, 12.626], [9.471, 7.399, 6.991], [6.595, 2.815, 11.15], [7.084, 4.106, 5.834], [7.261, 7.005, 11.687], [1.573, 2.05, 12.433], [6.577, 1.394, 10.34], [4.93, 7.677, 12.474], [10.009, 3.853, 5.578], [5.543, 4.683, 7.981], [3.168, 9.583, 12.394], [9.713, 6.847, 11.081], [8.31, 7.428, 10.565], [5.886, 5.282, 12.817], [1.839, 9.341, 11.511], [2.164, 1.002, 7.971], [5.725, 6.451, 11.75], [2.068, 5.464, 8.394], [2.949, 5.826, 13.348], [3.984, 1.271, 9.906], [7.904, 3.656, 11.005], [8.352, 6.4, 7.623], [6.032, 5.204, 6.507], [10.206, 9.215, 8.764], [9.698, 4.025, 20.981], [2.192, 10.886, 20.362], [2.067, 2.393, 18.9], [4.796, 5.43, 15.42], [3.036, 9.339, 15.179], [2.712, 4.303, 16.848], [3.635, 9.286, 20.81], [5.223, 7.644, 17.111], [10.367, 0.83, 16.69], [9.051, 5.82, 17.233], [10.276, 9.37, 22.625], [6.284, 4.503, 19.828], [2.223, 2.291, 22.287], [3.404, 2.249, 20.624], [7.034, 0.86, 14.244], [5.319, 6.402, 19.719], [5.476, 2.495, 17.196], [4.452, 4.068, 20.776], [9.009, 2.107, 20.776], [0.873, 0.74, 18.697], [0.32, 9.264, 18.278], [7.133, 5.442, 21.521], [6.286, 0.69, 19.689], [5.395, 1.93, 15.306], [10.089, 7.72, 20.739], [7.535, 8.432, 22.552], [6.26, 7.306, 21.6], [0.255, 9.287, 15.109], [10.203, 10.861, 20.485], [1.827, 4.242, 20.487], [2.304, 9.337, 22.44], [7.088, 2.701, 20.259], [2.182, 1.241, 13.7], [0.949, 7.612, 22.2], [2.046, 7.501, 20.502], [7.886, 9.988, 15.574], [9.401, 9.206, 16.665], [2.746, 5.808, 18.821], [2.215, 5.717, 22.51], [1.626, 10.701, 15.313], [8.073, 5.386, 15.665], [9.645, 0.741, 10.48], [9.055, 2.361, 16.866], [7.247, 1.963, 17.713], [9.042, 5.929, 20.741], [8.032, 5.195, 18.945], [1.406, 4.205, 18.348], [5.537, 4.376, 17.873], [1.339, 7.502, 18.499], [3.346, 5.862, 20.801], [0.835, 4.074, 22.181], [2.654, 7.39, 16.881], [8.705, 9.229, 21.147], [10.218, 2.109, 22.468], [3.824, 9.256, 17.095], [10.608, 5.881, 18.952], [4.74, 1.966, 18.922], [7.702, 11.022, 21.144], [4.155, 5.768, 17.204], [10.239, 5.9, 22.522], [9.839, 2.15, 18.881], [5.719, 9.077, 20.363], [3.119, 8.873, 18.9], [2.428, 10.863, 17.156], [4.264, 7.453, 21.862], [4.63, 0.71, 21.048], [8.286, 2.295, 15.068], [7.89, 9.866, 18.896], [6.59, 8.336, 18.541], [5.476, 10.109, 17.922], [7.744, 7.569, 20.14], [1.01, 10.959, 22.074], [1.613, 7.281, 14.798], [8.469, 0.358, 12.903], [8.057, 7.713, 17.253], [4.519, 3.797, 13.847], [8.659, 4.269, 13.265], [6.556, 7.319, 14.814], [1.151, 5.173, 11.336], [10.208, 4.024, 17.038], [10.491, 7.217, 16.685]]}, "run_times": ["melt and quench of 2 cells with the learned potential PET-MAD, 64 runs (153 atoms): 1,863 to 4,908 s each on 4 vCPUs (AMD EPYC, Intel Xeon).", "r²SCAN relaxation, 128 runs (153 atoms): 119 to 816 s each on 16 vCPUs (AMD EPYC, Intel Xeon).", "HSE06 single point, 4 runs (153 atoms): 329 to 444 s each on 16 vCPUs (AMD EPYC)."]}